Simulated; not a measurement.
{"formula": "C12H12F6N2O4Si", "space_group": "P2_1/c", "property": "orbital make-up of the electronic states", "method": {"name": "r²SCAN+rVV10, with Löwdin's projections of the states", "program": "our DFT code", "known_error": "In our tests on 61 crystals, our DFT code and VASP agreed within 0.05 eV on a centre and 1 point on a share nine times in ten, but another choice of orbitals often changes a share by 10 to 60% of itself, and typically moves a centre by 0.1 eV, or by 0.3 for an early metal's d and 0.7 for a metal's p."}, "notes": ["Our DFT code projects the states on free atoms' orbitals, made orthogonal by Löwdin's method, and our own script averages over energy, so counts and shares are approximate.", "A shell's centre is the mean energy of the middle 80% of its filled states, over all its element's atoms, and its marks are the means around their 10% and 90% points. Its count includes its share of the bonds, so a formally empty shell has one too.", "Energies are from the valence-band top, and states are counted down to −12 eV. A shell may have gaps between its marks, so its centre is a mean and needn't be a level. Weight in a distant band can pull a mark far out, and the centre too.", "The shares of the highest filled and the lowest empty state are means over any states that are degenerate with them. Those within 0.3 eV can differ, since a flatter band nearby can outweigh that state.", "The rest of the states lies in shells that aren't named, such as most elements' outer s, or in no orbital, as between the atoms.", "The remaining notes are on the crystal's structure and ground state.", "In a crystal of molecules, the gap in r²SCAN+rVV10 was typically 35 to 45% narrower than by G₀W₀ in our tests."], "caution": "Some of these results are doubtful; see the notes after them.", "values": {"filled_shells": {"N 2p": {"electrons_per_atom": 3.5, "centre_eV": -5.94, "lower_mark_eV": -10.1, "upper_mark_eV": -1.6}, "H 1s": {"electrons_per_atom": 0.6, "centre_eV": -5.64, "lower_mark_eV": -10.2, "upper_mark_eV": -2.6}, "Si 3p": {"electrons_per_atom": 0.6, "centre_eV": -4.66, "lower_mark_eV": -5.5, "upper_mark_eV": -3.6}, "C 2p": {"electrons_per_atom": 2.7, "centre_eV": -4.47, "lower_mark_eV": -9.6, "upper_mark_eV": -0.7}, "O 2p": {"electrons_per_atom": 4.7, "centre_eV": -2.99, "lower_mark_eV": -7.5, "upper_mark_eV": -0.1}, "F 2p": {"electrons_per_atom": 5.7, "centre_eV": -2.57, "lower_mark_eV": -5.2, "upper_mark_eV": -1.0}}, "shares_within_0.3_eV_of_the_valence_band_top_percent": {"O 2p": 66, "C 2p": 28, "F 2p": 3, "H 1s": 1, "the rest": 2}, "shares_within_0.3_eV_of_the_conduction_band_bottom_percent": {"C 2p": 65, "N 2p": 22, "O 2p": 10, "the rest": 3}, "shares_of_the_highest_filled_state_percent": {"O 2p": 85, "C 2p": 9, "F 2p": 3, "H 1s": 1, "the rest": 3}, "shares_of_the_lowest_empty_state_percent": {"C 2p": 63, "N 2p": 23, "O 2p": 10, "the rest": 4}}, "structure": {"cell": {"a": 9.161, "b": 7.715, "c": 12.83, "beta": 131.4}, "sites": [["N", "4e", 0.2538, 0.1834, 0.3582], ["H", "4e", 0.1201, 0.1425, 0.2663], ["H", "4e", 0.1558, 0.648, 0.0744], ["H", "4e", 0.237, 0.6958, 0.3109], ["H", "4e", 0.2968, 0.1777, 0.7442], ["H", "4e", 0.3618, 0.5923, 0.5414], ["H", "4e", 0.4489, 0.6173, 0.7997], ["Si", "2a", 0, 0, 0], ["C", "4e", 0.1773, 0.0033, 0.4675], ["C", "4e", 0.3156, 0.1242, 0.4801], ["C", "4e", 0.3628, 0.2168, 0.848], ["C", "4e", 0.3828, 0.7293, 0.4051], ["C", "4e", 0.4514, 0.6713, 0.5332], ["C", "4e", 0.499, 0.1681, 0.6022], ["O", "4e", 0.0235, 0.5351, 0.8548], ["O", "4e", 0.2453, 0.5566, 0.0885], ["F", "4e", 0.0424, 0.701, 0.5735], ["F", "4e", 0.0428, 0.5813, 0.3997], ["F", "4e", 0.2374, 0.0483, 0.1229]], "relaxed_in": "r²SCAN+rVV10", "starting_structure": "a measured one from the Crystallography Open Database"}, "ground_state": {"method": "r²SCAN+rVV10", "program": "our DFT code", "energy_above_hull_meV_per_atom": 172, "magnetic_order": "none"}, "notes_on_the_results": {"notes": ["What a shell has below the lowest energy that is counted, as in the 2s bands of N, O and F, is left out, so its count can be short. That limit may run through a band here, so the marks and centres of N 2p and H 1s may depend on it.", "The remaining notes are on the crystal's structure and ground state.", "Its volume ends 6% smaller than in the measured structure from which it began. The calculation leaves out thermal and zero-point expansion."]}, "run_times": {"this_property": ["Our DFT code, r²SCAN+rVV10 single point with density of states (74 atoms, 36 k-points, 252-point k-mesh for the density of states): 3.5 min on 16 vCPUs (Intel Xeon)."]}}